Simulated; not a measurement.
{"material": "amorphous La₅₈Hf₃₃Al₉ oxide", "family": "amorphous high-κ oxides", "design": {"base": "La", "second": "Al", "second_percent": 9, "third": "Hf", "third_percent": 33, "fourth": null, "fourth_percent": 0, "nitrogen": 0}, "nominal_atomic_percent": {"Al": 3.38, "Hf": 12.38, "La": 21.76, "O": 62.48}, "method": "One cell of this glass, which learned potentials quenched from the melt and DFT then relaxed. One cell's values scatter about the glass's. Springs kept the hot anions from pairing. So fast a quench leaves more disorder than a real glass has, and the composition may really crystallise or unmix. VASP then calculated the cells in r²SCAN+rVV10 at one k-point, without spin. A cell counts as relaxed if no force is over 0.15 eV/Å. A learned potential proposes how the ions follow a strain or a field, and directions in which it slides are pinned. That can leave one cell's modulus a fifth too high. The moduli are Voigt's averages, an upper bound. Neighbours are counted within 1.32 times the cation's usual distance to its three nearest anions, and their means are over the cations. The mean bond length averages each kind of bond's median. The formation energy is from the elements' crystals and molecules, whose runs had their own cutoff and k-meshes, with no correction. The electrons' responses are plain r²SCAN's. The spectrum is of independent electrons on a finer mesh, with the empty bands raised by HSE06's shift. Tauc's line is fitted where α is 30,000 to 200,000 per cm, and no gap is given where it ends well below the cells' lowest transitions. The index is at 633 nm, from ε∞ in a finite field, with that spectrum's dispersion.", "check_against_measurements": {"summary": "Against measurements on dense films and bulk glasses of oxides and oxynitrides, this method's mean error, and its root-mean-square error in a change, were: density 1% low and 5% (45 cases); Young's modulus 18% low and 21% (29 cases); index 1% high and 3% (34 cases); dielectric constant κ 3% low and 37% (76 cases); Tauc gap 13% low and 23% (31 cases, and 1 with no value). Over amorphous materials of all sorts, they were 1% high and 2% for 50 bond lengths, and 1% high and 13% for 53 coordination numbers. No formation energy or thermal conductivity was compared.", "properties": {"density": {"bar": "met", "least_change_taken_as_resolved": "12%"}, "Young's modulus": {"bar": "missed, with an error in a change of 21% (23% among films), against a bar of 11% and 64% for predicting no change", "least_change_taken_as_resolved": "26%"}, "refractive index": {"bar": "missed, with an error in a change of 4.1% among films, against a bar of 3.5% and 19% for predicting no change", "least_change_taken_as_resolved": "7%"}, "dielectric constant κ": {"bar": "missed, with an error in a change of 37% (45% among films), against a bar of 15% and 90% for predicting no change", "least_change_taken_as_resolved": "57%"}, "Tauc gap": {"bar": "missed, with an error in a change of 23%, against a bar of 9% and 39% for predicting no change", "least_change_taken_as_resolved": "26%"}, "mean bond length": {"bar": "missed, with an error in a change of 2.7% among films, against a bar of 2% and 22% for predicting no change", "least_change_taken_as_resolved": "4%"}, "mean coordination number": {"bar": "missed, with an error in a change of 13% (15% among films), against a bar of 10% and 69% for predicting no change", "least_change_taken_as_resolved": "17%"}}}, "known_limit": "In the comparison with measurements, five of nine films with much La or Zr had a calculated κ of 1.6 to 1.8 times the measured one, though two of LaLuO₃ had a third too little. So a rise in κ that comes from adding either may not be real.", "atoms_in_the_cell": {"Al": 3, "Hf": 13, "La": 21, "O": 62}, "density_g_per_cm3": 7.025, "youngs_modulus_gpa": 100.753, "mean_coordination": 6.216, "mean_bond_length_angstrom": 2.31, "formation_energy_ev_per_atom": -3.721, "static_dielectric_constant": 24.378, "refractive_index": 2.028, "tauc_gap_ev": 5.471, "bulk_modulus_gpa": 84.987, "shear_modulus_gpa": 38.679, "electronic_dielectric_constant": 3.996, "hse06_gap_between_levels_at_gamma_ev": 4.999, "failures": [], "structure_from_the_learned_potential": {"cubic_cell_side_angstrom": 11.438, "positions_angstrom": {"Al": [[7.958, 9.293, 6.859], [1.793, 3.365, 2.677], [3.653, 11.011, 6.814]], "Hf": [[0.138, 4.178, 7.967], [0.238, 0.307, 11.074], [0.68, 0.268, 3.117], [0.848, 8.338, 1.631], [7.756, 4.546, 3.602], [8.211, 4.943, 10.051], [3.441, 0.797, 1.291], [5.575, 11.225, 9.869], [7.083, 1.577, 2.69], [6.518, 10.675, 4.847], [3.4, 5.162, 5.555], [8.782, 10.892, 0.864], [5.704, 9.963, 1.722]], "La": [[4.022, 1.833, 4.51], [7.139, 8.239, 10.449], [0.271, 5.708, 4.324], [6.172, 7.105, 5.32], [9.971, 2.234, 5.489], [10.202, 2.955, 1.511], [9.214, 6.618, 1.436], [1.585, 5.416, 11.058], [4.863, 6.273, 1.837], [5.541, 3.392, 11.364], [10.151, 9.132, 4.52], [0.654, 11.253, 7.25], [9.004, 1.676, 9.166], [4.736, 6.048, 9.188], [10.559, 8.492, 9.954], [2.797, 9.485, 10.027], [9.283, 6.306, 7.157], [3.033, 9.116, 4.225], [1.612, 7.395, 7.315], [6.516, 3.525, 7.286], [2.973, 2.262, 8.633]], "O": [[7.05, 0.352, 8.87], [2.599, 1.009, 6.579], [9.662, 4.97, 3.192], [4.463, 6.362, 6.874], [4.693, 3.742, 9.059], [8.104, 1.415, 0.949], [6.799, 10.568, 0.063], [11.347, 6.241, 8.48], [2.709, 0.143, 3.269], [11.22, 11.433, 4.954], [5.249, 0.657, 2.25], [3.918, 10.286, 0.795], [4.093, 11.342, 8.466], [11.289, 2.1, 7.544], [7.471, 4.949, 5.503], [7.161, 5.677, 8.293], [1.435, 0.896, 1.126], [0.015, 7.084, 0.286], [0.747, 9.292, 8.556], [1.429, 3.752, 9.473], [4.576, 11.086, 5.361], [0.837, 4.375, 1.635], [7.198, 6.294, 2.875], [0.861, 9.689, 0.091], [8.662, 2.558, 3.498], [2.272, 4.175, 4.148], [8.89, 8.891, 0.703], [11.088, 7.568, 5.841], [4.385, 1.287, 10.891], [7.261, 3.132, 9.788], [1.829, 4.887, 6.912], [6.348, 3.462, 2.44], [3.316, 2.663, 2.113], [8.384, 7.925, 5.712], [5.2, 9.23, 9.66], [9.677, 4.176, 8.845], [6.436, 5.736, 10.969], [9.831, 10.933, 10.526], [10.59, 4.517, 6.099], [7.514, 10.798, 2.779], [1.487, 0.364, 9.548], [4.414, 3.438, 6.1], [6.253, 9.339, 6.428], [10.726, 2.014, 10.905], [6.464, 1.252, 4.64], [2.544, 9.677, 6.515], [10.497, 11.431, 1.825], [3.851, 5.071, 0.075], [0.491, 2.278, 3.357], [0.898, 9.629, 3.252], [2.612, 7.606, 1.954], [8.884, 4.492, 0.474], [10.862, 7.524, 2.898], [8.421, 10.584, 5.717], [8.655, 8.785, 8.356], [8.987, 6.786, 10.321], [4.711, 5.811, 4.111], [2.309, 6.98, 5.034], [5.482, 9.216, 3.651], [8.366, 2.244, 6.996], [2.711, 7.229, 9.598], [5.844, 8.157, 0.995]]}}, "structure_relaxed_by_dft": {"cubic_cell_side_angstrom": 11.426, "positions_angstrom": {"Al": [[7.933, 9.322, 6.883], [1.804, 3.36, 2.65], [3.692, 10.98, 6.784]], "Hf": [[0.114, 4.174, 7.943], [0.239, 0.311, 11.069], [0.689, 0.273, 3.113], [0.861, 8.32, 1.636], [7.739, 4.534, 3.593], [8.182, 4.93, 10.066], [3.439, 0.767, 1.281], [5.6, 11.193, 9.842], [7.086, 1.566, 2.669], [6.534, 10.677, 4.835], [3.388, 5.168, 5.541], [8.779, 10.881, 0.851], [5.714, 9.951, 1.723]], "La": [[4.043, 1.835, 4.469], [7.135, 8.222, 10.422], [0.268, 5.676, 4.333], [6.152, 7.127, 5.327], [9.912, 2.196, 5.497], [10.191, 2.937, 1.528], [9.2, 6.616, 1.452], [1.558, 5.396, 11.033], [4.861, 6.29, 1.83], [5.501, 3.371, 11.377], [10.138, 9.13, 4.532], [0.69, 11.261, 7.227], [8.99, 1.685, 9.18], [4.7, 6.055, 9.208], [10.556, 8.475, 9.952], [2.784, 9.506, 10.009], [9.247, 6.311, 7.16], [3.045, 9.078, 4.198], [1.597, 7.396, 7.3], [6.488, 3.563, 7.284], [2.985, 2.241, 8.634]], "O": [[7.121, 0.217, 8.849], [2.632, 0.994, 6.562], [9.651, 4.954, 3.201], [4.462, 6.33, 6.878], [4.686, 3.742, 9.051], [8.093, 1.414, 0.92], [6.801, 10.556, 0.063], [11.325, 6.222, 8.486], [2.716, 0.134, 3.261], [11.2, 0.007, 4.954], [5.256, 0.654, 2.228], [3.913, 10.248, 0.81], [4.129, 11.327, 8.432], [11.239, 2.074, 7.562], [7.434, 4.965, 5.49], [7.147, 5.705, 8.316], [1.437, 0.895, 1.133], [0.028, 7.062, 0.295], [0.724, 9.307, 8.52], [1.448, 3.752, 9.417], [4.596, 11.076, 5.322], [0.83, 4.366, 1.619], [7.196, 6.286, 2.875], [0.846, 9.683, 0.105], [8.655, 2.547, 3.485], [2.301, 4.179, 4.109], [8.908, 8.887, 0.692], [11.055, 7.543, 5.837], [4.397, 1.259, 10.87], [7.238, 3.113, 9.797], [1.775, 4.903, 6.846], [6.32, 3.45, 2.453], [3.324, 2.643, 2.091], [8.355, 7.961, 5.712], [5.172, 9.202, 9.664], [9.645, 4.192, 8.838], [6.411, 5.725, 10.969], [9.828, 10.931, 10.496], [10.55, 4.486, 6.094], [7.522, 10.787, 2.776], [1.524, 0.355, 9.564], [4.413, 3.449, 6.065], [6.23, 9.358, 6.44], [10.734, 2.033, 10.891], [6.468, 1.263, 4.623], [2.585, 9.64, 6.505], [10.486, 0.034, 1.815], [3.817, 5.055, 0.085], [0.508, 2.288, 3.353], [0.901, 9.627, 3.235], [2.631, 7.61, 1.974], [8.844, 4.474, 0.502], [10.855, 7.521, 2.907], [8.425, 10.606, 5.74], [8.645, 8.737, 8.353], [8.978, 6.76, 10.333], [4.659, 5.902, 4.099], [2.292, 6.984, 5.025], [5.499, 9.19, 3.649], [8.313, 2.25, 7.009], [2.676, 7.241, 9.601], [5.873, 8.147, 0.992]]}}, "run_times": ["melt and quench on the learned potential PET-MAD-S 1.6 (with VASP's single points, to correct its pressure), 6 runs (96 to 104 atoms): 8,119 to 9,483 s each on 4 vCPUs (AMD EPYC).", "r²SCAN+rVV10 relaxation in VASP, 6 runs (96 to 104 atoms): 1,183 to 6,062 s each on 16 vCPUs (AMD EPYC, Intel Xeon).", "r²SCAN response to a field in VASP, 4 runs (96 to 101 atoms): 1,207 to 4,452 s each on 16 vCPUs (AMD EPYC, Intel Xeon).", "r²SCAN+rVV10 force constants in VASP, 4 runs (96 to 101 atoms): 1,304 to 3,466 s each on 16 vCPUs (AMD EPYC).", "r²SCAN+rVV10 elastic constants in VASP, 6 runs (96 to 104 atoms): 1,551 to 5,838 s each on 16 vCPUs (AMD EPYC, Intel Xeon).", "HSE06 levels in VASP, 4 runs (96 to 101 atoms): 284 to 907 s each on 16 vCPUs (AMD EPYC, Intel Xeon).", "r²SCAN optical spectrum in VASP, 4 runs (96 to 101 atoms): 1,308 to 2,347 s each on 16 vCPUs (AMD EPYC)."]}